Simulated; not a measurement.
{"formula": "Ba2Au3ZnIn4", "space_group": "P-4m2", "property": "Mössbauer parameters", "of": {"nucleus": "197Au"}, "method": {"name": "r²SCAN", "program": "dft", "known_error": "Those of linear gold(I) were 11 to 38% too small, and those of square-planar gold(III) up to 1.9 mm/s off, most of all where the measured one is near zero."}, "notes": ["Spin–orbit coupling is left out, which can move the gradients at and beside Au and In. In our tests it moved some heavy elements' by next to nothing, and Bi's in Bi₂Se₃ by over half.", "The line was fitted to shifts from −1.47 to +2.45 mm/s, so one outside that range may be further off."], "caution": "Some of these results are doubtful; see the notes after them.", "structure": {"cell": {"a": 4.796, "c": 11.375}, "sites": [["Ba", "2g", 0, 0.5, 0.2445], ["Au", "1a", 0, 0, 0], ["Au", "2g", 0, 0.5, 0.6318], ["Zn", "1b", 0.5, 0.5, 0], ["In", "1c", 0.5, 0.5, 0.5], ["In", "1d", 0, 0, 0.5], ["In", "2g", 0, 0.5, 0.876]], "relaxed_in": "r²SCAN", "starting_structure": "a calculated one from the Alexandria database"}, "values": {"sites": {"Au1": {"isomer_shift_mm_per_s": null, "quadrupole_splitting_mm_per_s": 0.37, "Vzz_1e21_V_per_m2": 3.47, "asymmetry": 0, "Vzz_axis": "along c"}, "Au2": {"isomer_shift_mm_per_s": null, "quadrupole_splitting_mm_per_s": -0.26, "Vzz_1e21_V_per_m2": -2.4, "asymmetry": 0.32, "Vzz_axis": "along c (towards a neighbouring In)"}}}, "ground_state": {"method": "r²SCAN", "program": "dft", "energy_above_hull_meV_per_atom": 28, "magnetic_order": "none"}, "notes_on_the_results": {"notes": ["The parameters are for atoms at rest. Velocities are for the γ ray of 77.3 keV. The splitting has the sign of eQVzz, for the ground level's tabulated quadrupole moment Q of +547 mb (Stone, IAEA, INDC(NDS)-0833, 2021). A site's number counts its element's sites in the structure's order.", "At Au1 the isomer shift comes out as +3.76 mm/s.", "At Au1, a coarser mesh of k-points changes the quadrupole splitting by 0.04 mm/s.", "At Au2 the isomer shift comes out as +4.23 mm/s.", "At Au2, a coarser mesh of k-points changes the quadrupole splitting by 0.02 mm/s.", "By Löwdin's projections in the DFT code, Au1's d orbitals hold 9.67 electrons, and dxy + dx²−y² − (dxz + dyz)/2 − dz² is +0.01, with z along the axis of Vzz; Au2's d orbitals hold 9.63 electrons, and dxy + dx²−y² − (dxz + dyz)/2 − dz² is −0.01, with z along the axis of Vzz. These counts move charge from anions to cations, so they compare only between sites with like neighbours, and to about 0.03 electron. A positive imbalance makes Vzz more positive, but uneven p orbitals, which aren't counted, often outweigh it.", "The isomer shift is against a source in Pt, from the density at the nucleus by a straight line that is fitted to the measured shifts of 12 sites. It misses those by nearly a fifth of their range, so the shift isn't given as a value."]}, "run_times": {"this_property": ["r²SCAN single point with electric field gradients (10 atoms, 1,440 k-points): 3.7 min on 4 vCPUs (Intel Xeon).", "r²SCAN single point with electric field gradients on a coarser k-mesh as a check (10 atoms, 726 k-points): 41 s on 4 vCPUs (Intel Xeon).", "r²SCAN single point (10 atoms, 384 k-points): 53 s on 4 vCPUs (AMD EPYC).", "Together these used 21 vCPU-minutes."]}}